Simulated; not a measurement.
{"formula": "C11H8BrN3O3", "space_group": "P2_1", "property": "refractive index and optical absorption", "method": {"name": "r²SCAN+rVV10 by independent particles, moved to HSE06's gap, without excitons, local fields, phonons or spin–orbit coupling", "program": "dft", "known_error": "In our tests on three crystals of molecules or rare-gas atoms the refractive index was 6 to 9% too high, partly because their relaxed cells are denser than the measured ones."}, "notes": ["Local fields, which are strong in a molecule or a molecular ion, would lower the index most along its bonds, and can halve the birefringence, though they hardly changed a carbonate's.", "The onsets rest on HSE06's gap, which is too narrow in such crystals, and leave out excitons, which lower a real edge and so take back much of that error, or reverse it. In our two tests, that gap lay 0.3 and 0.4 eV above the measured edge of absorption.", "Coordinates of k are in the reciprocal axes of the conventional cell.", "The remaining notes are on the crystal's structure and ground state.", "In a crystal of molecules, the gap in r²SCAN+rVV10 was typically 35 to 45% narrower than by G₀W₀ in our tests."], "values": {"refractive_index_at_long_wavelengths": 1.8, "electronic_permittivity": 3.24, "refractive_index_at_589_nm": 1.86, "refractive_index_at_589_nm_by_polarisation": {"at 48° from c": 1.72, "along b": 1.79, "at 27° from a": 2.04}, "birefringence_at_long_wavelengths": 0.31, "birefringence_at_589_nm": 0.326, "abbe_number": 17, "onset_of_direct_absorption_at_1_per_μm_eV": 3.2, "onset_above_band_gap_eV": 0.02, "onset_of_direct_absorption_at_10_per_μm_eV": 3.22, "direct_absorption_at_589_nm_per_μm": 0, "efficiency_of_an_ideal_solar_cell_0.5_μm_thick_by_direct_absorption_percent": 2.0}, "structure": {"cell": {"a": 9.348, "b": 5.039, "c": 12.644, "beta": 110.97}, "sites": [["C", "2a", 0.0422, 0.0037, 0.1791], ["C", "2a", 0.0461, 0.6774, 0.317], ["C", "2a", 0.0887, 0.2831, 0.6793], ["C", "2a", 0.0925, 0.6115, 0.8167], ["C", "2a", 0.114, 0.7883, 0.2454], ["C", "2a", 0.1594, 0.5, 0.7453], ["C", "2a", 0.2176, 0.0087, 0.0831], ["C", "2a", 0.2636, 0.6853, 0.2436], ["C", "2a", 0.2934, 0.7898, 0.1423], ["C", "2a", 0.3978, 0.7437, 0.357], ["C", "2a", 0.4152, 0.6847, 0.1162], ["H", "2a", 0.1, 0.5097, 0.3702], ["H", "2a", 0.1434, 0.7823, 0.8685], ["H", "2a", 0.1845, 0.2927, 0.9644], ["H", "2a", 0.2645, 0.5812, 0.7412], ["H", "2a", 0.2604, 0.4682, 0.242], ["H", "2a", 0.3405, 0.0917, 0.9793], ["H", "2a", 0.3681, 0.6746, 0.4278], ["H", "2a", 0.5032, 0.6552, 0.3557], ["O", "2a", 0.0999, 0.1243, 0.1043], ["O", "2a", 0.3428, 0.1582, 0.4124], ["O", "2a", 0.4922, 0.637, 0.6718], ["N", "2a", 0.2452, 0.1286, 0.9986], ["N", "2a", 0.4211, 0.0329, 0.3692], ["N", "2a", 0.4835, 0.0939, 0.9043], ["Br", "2a", 0.1752, 0.1354, 0.5782]], "relaxed_in": "r²SCAN+rVV10", "starting_structure": "a measured one from the Crystallography Open Database"}, "ground_state": {"method": "r²SCAN+rVV10", "program": "dft", "energy_above_hull_meV_per_atom": 414, "magnetic_order": "none"}, "notes_on_the_results": {"notes": ["Every transition is moved up by 0.94 eV, which makes the least direct gap 3.20 eV, as in HSE06. That is also its band gap, to within 0.02 eV.", "The transition across r²SCAN+rVV10's least direct gap, at a point near k = (0, 0.28, 0), is weak: its Kane energy 2|p|²/m is 0.11 eV, as a mean over polarisations. The first transition at that point whose mean Kane energy is 1 eV or more lies 2.22 eV higher. But absorption is strong just above that gap, so the transition across the least direct gap doesn't describe the edge.", "The polarisations' onsets lie close together: their spread, from where one reaches 1 per μm to where all do, is 0.04 eV.", "Up to 10 eV, the mean ε₂, smoothed by 0.1 eV, has 5 peaks, of which the lowest in energy and the most prominent are 0.35 at 3.8 eV, 4.2 at 5.7 eV, 5.1 at 6.1 eV and 2.3 at 8.8 eV.", "Sunlight (AM1.5G) offers 1.1 mA/cm² above the band gap of 3.19 eV, of which a film 500 nm thick on a mirror, with no reflection at its front, absorbs 0.8. With only the radiative loss of a perfect absorber with that gap, a film's efficiency would be 2.0%."]}, "run_times": {"this_property": ["HSE06 single point with band energies (52 atoms, 18 k-points, bands at 9 k-points): 28 s on 16 vCPUs (AMD EPYC).", "r²SCAN+rVV10 single point with independent-particle optics (52 atoms, 36 k-points, 18-point k-mesh for the optics, 223 bands, k·p interpolation between the k-points): 69 s on 16 vCPUs (Intel Xeon).", "r²SCAN+rVV10 single point with independent-particle optics (52 atoms, 36 k-points, 1 k-point for the optics, 69 empty bands): 76 s on 16 vCPUs (Intel Xeon).", "Together these used 46 vCPU-minutes."]}}